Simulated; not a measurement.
{"formula": "Ir3Zn7", "space_group": "C2/m", "property": "relaxed structure and formation energy", "method": {"name": "r²SCAN", "program": "our DFT code", "known_error": "On alloys and other crystals with few anions or none in our tests, it missed measured formation enthalpies by 0.05 eV per atom and volumes by 1.5% on average. Its competing phases and elements may have used any of our builds. Put on one zero, their energies agreed within 0.13 meV per atom in nine of ten, but about one magnetic run in fifty ended in another state."}, "notes": ["A learned potential took the relaxation's first steps, and DFT finished it. No distortion of lower symmetry was looked for, except any that an order of spins or orbitals brings, so the crystal may be unstable against one.", "The values with spin–orbit coupling rest on a further run, with no atom moved. All the others leave it out. In our tests on six compounds, our DFT code and VASP differed by 0.01 eV per atom on average in the coupling's effect on the formation energy.", "The hull is built from a list of measured and predicted phases of these elements, in the same method. Most of those were relaxed by a learned potential and then loosely by DFT, which in a few left the potential's cell as it was.", "In our tests the cohesive energies of 22 transition metals missed by 0.4 eV per atom on average, and a compound carries its elements' errors in proportion.", "The states at the Fermi level are averaged over about 0.1 eV.", "A label such as Ir1 counts that element's sites, in the structure's order.", "The formation energy is relative to fcc Ir and hcp Zn.", "Our list of phases has no other structure of this formula, so none was compared."], "values": {"formation_energy_eV_per_atom": -0.251, "energy_above_hull_meV_per_atom": 50, "cohesive_energy_eV_per_atom": 3.42, "band_gap_eV": 0.0, "states_at_fermi_level_per_eV_per_atom": 0.26, "unenhanced_sommerfeld_coefficient_mJ_per_K2_per_mol_of_atoms": 0.61, "density_g_per_cm3": 12.6, "volume_Å3_per_atom": 13.64, "magnetic_order": "none", "formation_energy_with_spin_orbit_eV_per_atom": -0.237, "band_gap_with_spin_orbit_eV": 0.0, "states_at_fermi_level_with_spin_orbit_per_eV_per_atom": 0.27, "dimensions_of_bonding": 3, "is_polar": false, "nearest_neighbours_Å": {"Ir–Zn": 2.55, "Zn–Zn": 2.6}, "neighbours": {"Ir1": "12 Zn at 2.64 to 2.74 Å [cuboctahedron]", "Ir2": "10 Zn at 2.55 to 2.70 Å and 2 Ir at 2.91 Å [cuboctahedron]", "Zn1": "4 Ir (2 at 2.55 and 2 at 2.64 Å) and 8 Zn (4 at 2.70 and 4 at 2.75 Å) [cuboctahedron]", "Zn2": "7 Zn at 2.64 to 2.74 Å and 5 Ir at 2.64 to 2.72 Å [cuboctahedron]", "Zn3": "7 Zn at 2.60 to 2.75 Å and 5 Ir (2 at 2.63, 1 at 2.70 and 2 at 2.74 Å) [cuboctahedron]", "Zn4": "8 Zn at 2.60 to 2.75 Å and 4 Ir (2 at 2.64 and 2 at 2.66 Å) [cuboctahedron]"}, "lowest_mixture_of_other_formulas": [{"formula": "Ir4Zn9", "space_group": "I4/mmm", "share_of_atoms": 0.9, "formation_energy_eV_per_atom": -0.305, "structure_is_from": "our own calculations"}, {"formula": "Ir3Zn10", "space_group": "Cm", "share_of_atoms": 0.1, "formation_energy_eV_per_atom": -0.266, "structure_is_by_analogy": true}], "energy_above_that_mixture_meV_per_atom": 50}, "structure": {"cell": {"a": 13.643, "b": 3.865, "c": 5.28, "beta": 101.6}, "sites": [["Ir", "2a", 0, 0, 0], ["Ir", "4i", 0.1906, 0, 0.61], ["Zn", "2c", 0, 0, 0.5], ["Zn", "4i", 0.2037, 0, 0.1162], ["Zn", "4i", 0.3925, 0, 0.696], ["Zn", "4i", 0.4021, 0, 0.1925]], "relaxed_in": "r²SCAN", "before_relaxation": {"source": "a calculated one from the Alexandria database", "space_group": "C2/m", "cell": {"a": 13.771, "b": 3.913, "c": 5.345, "beta": 100.7}, "sites": [["Ir", "2a", 0, 0, 0], ["Ir", "4i", 0.1908, 0, 0.6108], ["Zn", "2c", 0, 0, 0.5], ["Zn", "4i", 0.2037, 0, 0.1164], ["Zn", "4i", 0.3923, 0, 0.6953], ["Zn", "4i", 0.4024, 0, 0.1933]]}}, "notes_on_the_results": {"notes": ["The relaxed crystal is itself among the listed phases, one from Alexandria.", "No lower state came from starting with parallel spins."]}, "run_times": {"relaxation_and_ground_state": ["The learned potential PET-MAD, first guess at the structure, which DFT may not use (10 atoms): 15 s on 4 vCPUs (AMD EPYC).", "Our DFT code, r²SCAN single point, 2 runs (10 atoms): 11 s (240 k-points, light settings) and 14 s (72 k-points, spin-polarised) on 4 vCPUs (AMD EPYC).", "Our DFT code, r²SCAN single point, 3 runs (10 atoms): from 9 s (240 k-points, spin-polarised, light settings) to 16 s (756 k-points) on 16 vCPUs (AMD EPYC), summing to 35 s.", "Our DFT code, r²SCAN relaxation, 2 runs (10 atoms): 13 s (280 k-points, 5 steps) and 16 s (756 k-points, 4 steps) on 16 vCPUs.", "Our DFT code, r²SCAN single point with band energies (10 atoms, 360 k-points, bands at 432 k-points): 13 s on 16 vCPUs (AMD EPYC).", "Our DFT code, r²SCAN single point with density of states (10 atoms, 144 k-points, 1,152-point k-mesh for the density of states): 11 s on 16 vCPUs (AMD EPYC).", "Our DFT code, r²SCAN+SOC single point with density of states (10 atoms, 144 k-points, 1,152-point k-mesh for the density of states): 39 s on 16 vCPUs (AMD EPYC).", "Together these used 37 vCPU-minutes."]}}